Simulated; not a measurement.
{"formula": "SrMn3(P2O7)2", "space_group": "P2_1/c", "property": "relaxed structure and formation energy", "method": {"name": "r²SCAN+U (U = 1.7 eV on Mn)", "program": "dft", "known_error": "On oxides and halides with a U in our tests, it missed measured formation enthalpies by 0.03 eV per atom and volumes by 1% on average. Its competing phases and elements may have used any of our builds. Put on one zero, their energies agreed within 0.13 meV per atom in nine of ten, but about one magnetic run in fifty ended in another state."}, "notes": ["A learned potential took the relaxation's first steps, and DFT finished it. No distortion of lower symmetry was looked for, except any that an order of spins or orbitals brings, so the crystal may be unstable against one.", "The hull is built from a list of measured and predicted phases of these elements, in the same method. Most of those were relaxed by a learned potential and then loosely by DFT, which in a few left the potential's cell as it was.", "The energies of the metals with a U, and of O₂, F₂ and Cl₂, each have a shift that is fitted to measured formation enthalpies.", "A label such as Mn1 counts that element's sites, in the structure's order.", "The formation energy is relative to fcc Sr (ferromagnetic in r²SCAN, unlike the real metal; the moments lower that metal by about 8 meV per Sr atom), Mn's fitted energy, black P (measured enthalpies usually start from red P or else from white P, which lies higher) and O₂'s fitted energy.", "Our list of phases has no other structure of this formula, so none was compared.", "In our tests on oxides of divalent Mn or Ni, the gap in r²SCAN with a U was mostly too narrow, by up to 1.8 eV.", "r²SCAN+U can choose the wrong magnetic order, or give one to a crystal that really has none."], "caution": "Some of these results are doubtful; see the notes after them.", "structure": {"cell": {"a": 7.69, "b": 7.819, "c": 9.662, "beta": 111.68}, "sites": [["Sr", "2a", 0, 0, 0], ["Mn", "2b", 0.5, 0, 0], ["Mn", "4e", 0.3078, 0.1201, 0.4668], ["P", "4e", 0.106, 0.061, 0.7044], ["P", "4e", 0.3803, 0.7044, 0.1925], ["O", "4e", 0.0889, 0.5212, 0.8], ["O", "4e", 0.1213, 0.1833, 0.5884], ["O", "4e", 0.1819, 0.6227, 0.1776], ["O", "4e", 0.2298, 0.117, 0.864], ["O", "4e", 0.3309, 0.8735, 0.1113], ["O", "4e", 0.4666, 0.5815, 0.1132], ["O", "4e", 0.4907, 0.7143, 0.359]], "relaxed_in": "r²SCAN+U (U = 1.7 eV on Mn)", "before_relaxation": {"source": "a measured one from the Crystallography Open Database", "space_group": "P2_1/c", "cell": {"a": 7.671, "b": 7.795, "c": 9.644, "beta": 111.75}, "sites": [["Sr", "2a", 0, 0, 0], ["Mn", "2b", 0.5, 0, 0], ["Mn", "4e", 0.3082, 0.1202, 0.4668], ["P", "4e", 0.106, 0.0613, 0.7042], ["P", "4e", 0.38, 0.7043, 0.1924], ["O", "4e", 0.0888, 0.5217, 0.8002], ["O", "4e", 0.121, 0.1836, 0.5882], ["O", "4e", 0.1821, 0.6224, 0.1777], ["O", "4e", 0.2306, 0.1172, 0.8638], ["O", "4e", 0.3309, 0.8737, 0.1114], ["O", "4e", 0.4665, 0.582, 0.113], ["O", "4e", 0.4905, 0.7141, 0.3589]]}}, "values": {"formation_energy_eV_per_atom": -2.63, "energy_above_hull_meV_per_atom": 0, "band_gap_eV": 4.14, "gap_is_direct": false, "least_direct_gap_eV": 4.35, "density_g_per_cm3": 3.69, "volume_Å3_per_atom": 12.27, "magnetic_order": "ferrimagnetic", "kind_of_order_is_decided_in_this_method": false, "net_moment_μB_per_formula_unit": 5.0, "dimensions_of_bonding": 3, "is_polar": false, "nearest_neighbours_Å": {"P–O": 1.51, "Mn–O": 2.14, "Sr–O": 2.57}, "neighbours": {"Sr": "8 O at 2.57 to 2.73 Å [2 more O at 3.44 Å]", "Mn1 and Mn2": "6 O at 2.14 to 2.27 Å [MnO₆ octahedron, angles 78 to 102°]", "P1 and P2": "4 O at 1.51 to 1.61 Å", "O1, O2 and O5": "1 P at 1.51 to 1.52 Å, 1 Mn at 2.16 to 2.22 Å (P–O–Mn 120 to 128°) and 1 Sr at 2.57 to 2.73 Å", "O3": "2 P at 1.61 Å (137° apart)", "O4": "1 P at 1.55 Å, 2 Mn at 2.21 and 2.27 Å and 1 Sr at 2.72 Å", "O6 and O7": "1 P at 1.52 to 1.53 Å and 2 Mn at 2.14 to 2.23 Å"}, "shortest_distances_of_other_pairs_Å": {"Mn–Mn": 3.28, "Sr–Mn": 3.84}, "lowest_mixture_of_other_formulas": [{"formula": "Mn2P2O7", "space_group": "C2/m", "share_of_atoms": 0.5, "formation_energy_eV_per_atom": -2.459}, {"formula": "SrMnP2O7", "space_group": "P2_1/c", "share_of_atoms": 0.5, "formation_energy_eV_per_atom": -2.8, "structure_is_from": "the Materials Project"}], "energy_above_that_mixture_meV_per_atom": -1}, "measured": ["Measured at an unlisted temperature: a = 7.671 Å, b = 7.795 Å, c = 9.644 Å and β = 111.75° (Yang et al., Inorganic Chemistry, 2008; COD 4304778). The relaxed volume is 0.8% larger. In the measured cell, the relaxed fractional coordinates put every atom within 0.01 Å of its measured place.", "Measured: volume 12.17 Å³/atom (293 K, diffraction)."], "notes_on_the_results": {"notes": ["Through its 8 O, Sr shares edges with 4 Mn and 2 P, and corners with 2 Mn and 4 P. Through its 6 O, Mn1 shares edges with 2 Sr and 2 Mn, and corners with 6 P. Through its 6 O, Mn2 shares edges with 1 Sr and 2 Mn, and corners with 1 Sr and 6 P. Through its 4 O, P1 shares an edge with 1 Sr, and corners with 1 Sr, 4 Mn and 1 P (P–O–P 137°). Through its 4 O, P2 shares corners with 1 Sr, 5 Mn and 1 P (P–O–P 137°).", "The relaxed crystal is itself among the listed phases, and the Materials Project or the COD lists a sample in its space group.", "The magnetic order is undecided, since the lowest states are too close to rank with confidence.", "The gap depends on the order: in r²SCAN+U and on the same k-points, another state, with opposed spins and no net moment, has a gap that is 0.10 eV wider.", "Occupations of the d shells' natural orbitals, out of 1 for each spin, with U = 1.7 eV on Mn: Mn1, majority 1.00 × 3, 0.99 × 2 and minority 0.09, 0.08, 0.03, 0.02 × 2; Mn2, majority 1.00 × 3, 0.99 × 2 and minority 0.08, 0.07, 0.03, 0.02 × 2.", "The band gap runs from the top of the valence bands at the zone-boundary point k = (0.5, 0, 0) in the minority spin to the bottom of the conduction bands at Γ in the other. The least direct gap within one spin lies at Γ. Here k is in the reciprocal axes of the conventional cell."]}, "run_times": {"relaxation_and_ground_state": ["The learned potential PET-OMat, first guess at the structure, which DFT may not use (44 atoms): 12 s on 4 vCPUs (Intel Xeon).", "r²SCAN+U single point, 24 runs (spin-polarised): from 10 s (44 atoms, 3×3×3 k-mesh, light settings) to 71 s (88 atoms, 36 k-points) on 16 vCPUs (AMD EPYC), summing to 9.5 min.", "r²SCAN+U relaxation (44 atoms, 3×3×3 k-mesh, spin-polarised, 6 steps): 26 s on 16 vCPUs (AMD EPYC).", "r²SCAN+U single point with band energies, 2 runs (44 atoms, 72 k-points, spin-polarised): 47 s (bands at 21 k-points) and 77 s (bands at 76 k-points) on 16 vCPUs (AMD EPYC).", "Together these used 3.2 vCPU-hours."]}}